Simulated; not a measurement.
{"formula": "Sr2NiPtO6", "space_group": "Cm", "property": "magnetic moments under pressure", "method": {"name": "r²SCAN+U (U = 2.4 eV on Ni), from cells of slightly less and more volume with the shape and atoms relaxed, at 0 K", "program": "dft", "known_error": "In our tests of r²SCAN on three strongly magnetic metals, the net moment's fall with pressure was within 12% of the measured one in two of them, but three times too small in YFe₂, and in 29 crystals whose d ln m/d ln V was 1 or more, another meta-GGA found no magnetic order in half, and typically differed by a factor of two in the rest."}, "notes": ["The remaining notes are on the crystal's structure and ground state.", "The crystal's structure is within 0.1 Å of space group C2/m.", "The ground state's two gaps alone don't show whether spin–orbit coupling has inverted the bands.", "The magnetic orders were compared without spin–orbit coupling, which is strong on Pt, and can change which is lowest.", "r²SCAN+U can choose the wrong magnetic order, or give one to a crystal that really has none."], "caution": "Some of these results are doubtful; see the notes after them.", "values": {"log_moment_slope_with_log_volume": 0.38, "hydrostatic_bulk_modulus_GPa": 145}, "structure": {"cell": {"a": 9.635, "b": 5.528, "c": 5.655, "beta": 125.77}, "sites": [["Sr", "2a", 0, 0, 0], ["Sr", "2a", 0.4985, 0, 0.5038], ["Ni", "2a", 0.7477, 0, 0.2486], ["Pt", "2a", 0.2488, 0, 0.75], ["O", "2a", 0.0038, 0, 0.4466], ["O", "2a", 0.4941, 0, 0.0628], ["O", "4b", 0.2164, 0.2471, 0.9615], ["O", "4b", 0.2844, 0.2462, 0.5431]], "relaxed_in": "r²SCAN+U (U = 2.4 eV on Ni)", "starting_structure": "a calculated one from the Open Quantum Materials Database"}, "ground_state": {"method": "r²SCAN+U", "program": "dft", "energy_above_hull_meV_per_atom": 42, "magnetic_order": "antiferromagnetic", "kind_of_order_is_decided_in_this_method": false}, "notes_on_the_results": {"notes": ["With 2% less and more volume (steps of 0.02 in ln V), and the shape and atoms relaxed, in the same magnetic order, the pressure changes by +3.03 and −2.77 GPa, which is a bulk modulus of 145 GPa. Each 1% of volume changes a by 0.32%, b by 0.37% and c by 0.28%, and the angles too.", "The integral of the spin density's size, which is 0.35 μB per atom, changes by −0.81% when squeezed and by +0.72% when stretched, so d ln m/d ln V is 0.38.", "Its elastic constants didn't settle whether the structure is mechanically stable, and these results are for it with its symmetry kept.", "Spin–orbit coupling may invert the bands, and these values, which leave it out, could then be far off.", "The remaining notes are on the crystal's structure and ground state.", "The crystal's relaxation began in space group R-3 with 10 atoms in the primitive cell, and didn't keep that symmetry.", "The magnetic order is undecided, since the lowest states are too close to rank with confidence.", "The crystal comes out as a metal with its U, which suits insulators: a U favours moments, and an order of charges or orbitals that would open a gap can be missed."]}, "run_times": {"this_property": ["r²SCAN+U relaxation in a fixed cell, 11 runs (20 atoms, 405 k-points, spin-polarised): from 1.7 min (1 step) to 4.5 min (7 steps) on 16 vCPUs (AMD EPYC), summing to 37 min."]}}